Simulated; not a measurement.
{"formula": "AgZnScF6", "space_group": "P-31c", "property": "elastic stiffness", "method": {"name": "r²SCAN, from the stresses under strains of about 1% with the atoms relaxed, at 0 K", "program": "dft", "known_error": "In our tests of r²SCAN on semiconductors and insulators without moments, the bulk modulus was typically 6% from the measured one (167 crystals), and the shear modulus 4%, mostly too high (57)."}, "notes": ["The constants are the independent ones, in Voigt's notation, with x along a and y in the plane of a and b.", "The first three moduli are a polycrystal's, as Hill's means of Reuss's and Voigt's bounds, and they give the sound speeds and the Debye temperature. The hydrostatic bulk modulus is a single crystal's, in the limit of zero pressure. The minimum conductivity is Cahill's estimate of what vibrations alone would carry in the same solid fully disordered, at high temperature, and isn't the crystal's.", "An elastically stable crystal can still have unstable vibrations.", "The remaining notes are on the crystal's structure and ground state.", "r²SCAN puts Cu's and Ag's filled d levels too high, so such a compound's gap is typically 1 to 2 eV too narrow, and can close."], "caution": "Some of these results are doubtful; see the notes after them.", "structure": {"cell": {"a": 5.444, "c": 10.007}, "sites": [["Ag", "2b", 0, 0, 0], ["Zn", "2c", "1/3", "2/3", 0.25], ["Sc", "2d", "2/3", "1/3", 0.25], ["F", "12i", 0.0014, 0.3727, 0.642]], "relaxed_in": "r²SCAN", "starting_structure": "a calculated one from the Alexandria database"}, "values": {"bulk_modulus_GPa": 51.4, "shear_modulus_GPa": 14.9, "young_modulus_GPa": 40.6, "poisson_ratio": 0.37, "elastically_stable": true, "elastic_constants_GPa": {"C11": 106, "C12": 68.7, "C13": 38.3, "C33": 42.5, "C44": 13.1, "C15": 5.2}, "density_g_per_cm3": 4.3, "hydrostatic_bulk_modulus_GPa": 42.2, "bulk_modulus_bounds_GPa": [42.2, 60.6], "shear_modulus_bounds_GPa": [13.4, 16.3], "universal_anisotropy_index": 1.5, "bulk_over_shear_modulus": 3.46, "young_moduli_along_x_y_z_GPa": [50.6, 50.6, 25.7], "linear_compressibilities_along_x_y_z_per_TPa": [0.93, 0.93, 21.8], "longitudinal_sound_speed_km_per_s": 4.07, "transverse_sound_speed_km_per_s": 1.86, "mean_sound_speed_km_per_s": 2.1, "debye_temperature_K": 257, "minimum_lattice_thermal_conductivity_W_per_m_K": 0.74}, "ground_state": {"method": "r²SCAN", "program": "dft", "energy_above_hull_meV_per_atom": 49, "magnetic_order": "none"}, "notes_on_the_results": {"notes": ["The crystal is so anisotropic that its polycrystal's bulk modulus, and what follows from that, is only a rough guide."]}, "run_times": {"this_property": ["r²SCAN relaxation in a fixed cell for the elastic constants, 5 runs (18 atoms, 75 k-points): from 5 s (1 step) to 15 s (5 steps) on 16 vCPUs (AMD EPYC), summing to 56 s."]}}